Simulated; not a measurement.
{"material": "amorphous Hf₆₈Nb₂₁Bi₁₁ oxide", "family": "optical oxide films and glasses", "design": {"base": "Hf", "second": "Nb", "second_percent": 21, "third": "Bi", "third_percent": 11, "fourth": null, "fourth_percent": 0}, "nominal_atomic_percent": {"Bi": 3.61, "Hf": 22.3, "Nb": 6.89, "O": 67.21}, "method": "One cell of this glass, which learned potentials quenched from the melt and DFT then relaxed. One cell's values scatter about the glass's. Springs kept the hot anions from pairing. So fast a quench leaves more disorder than a real glass has, and the composition may really crystallise or unmix. VASP then calculated the cells in r²SCAN+rVV10 at one k-point, without spin. A cell counts as relaxed if no force is over 0.15 eV/Å. A learned potential proposes how the ions follow a strain or a field, and directions in which it slides are pinned. That can leave one cell's modulus a fifth too high. The moduli are Voigt's averages, an upper bound. Neighbours are counted within 1.32 times the cation's usual distance to its three nearest anions, and their means are over the cations. The mean bond length averages each kind of bond's median. The formation energy is from the elements' crystals and molecules, whose runs had their own cutoff and k-meshes, with no correction. The electrons' responses are plain r²SCAN's. The spectrum is of independent electrons on a finer mesh, with the empty bands raised by HSE06's shift. Tauc's line is fitted where α is 30,000 to 200,000 per cm, and no gap is given where it ends well below the cells' lowest transitions. The index is at 633 nm, from ε∞ in a finite field, with that spectrum's dispersion.", "check_against_measurements": {"summary": "Against measurements on dense films and bulk glasses of oxides and oxynitrides, this method's mean error, and its root-mean-square error in a change, were: density 1% low and 5% (45 cases); Young's modulus 18% low and 21% (29 cases); index 1% high and 3% (34 cases); dielectric constant κ 3% low and 37% (76 cases); Tauc gap 13% low and 23% (31 cases, and 1 with no value). Over amorphous materials of all sorts, they were 1% high and 2% for 50 bond lengths, and 1% high and 13% for 53 coordination numbers. No formation energy or thermal conductivity was compared.", "properties": {"density": {"bar": "met", "least_change_taken_as_resolved": "12%"}, "Young's modulus": {"bar": "missed, with an error in a change of 21% (23% among films), against a bar of 11% and 64% for predicting no change", "least_change_taken_as_resolved": "26%"}, "refractive index": {"bar": "missed, with an error in a change of 4.1% among films, against a bar of 3.5% and 19% for predicting no change", "least_change_taken_as_resolved": "7%"}, "dielectric constant κ": {"bar": "missed, with an error in a change of 37% (45% among films), against a bar of 15% and 90% for predicting no change", "least_change_taken_as_resolved": "57%"}, "Tauc gap": {"bar": "missed, with an error in a change of 23%, against a bar of 9% and 39% for predicting no change", "least_change_taken_as_resolved": "26%"}, "mean bond length": {"bar": "missed, with an error in a change of 2.7% among films, against a bar of 2% and 22% for predicting no change", "least_change_taken_as_resolved": "4%"}, "mean coordination number": {"bar": "missed, with an error in a change of 13% (15% among films), against a bar of 10% and 69% for predicting no change", "least_change_taken_as_resolved": "17%"}}}, "atoms_in_the_cell": {"Bi": 5, "Hf": 22, "Nb": 7, "O": 69}, "density_g_per_cm3": 7.534, "youngs_modulus_gpa": 80.631, "mean_coordination": 5.853, "mean_bond_length_angstrom": 2.103, "formation_energy_ev_per_atom": -3.212, "static_dielectric_constant": 17.498, "refractive_index": 2.071, "tauc_gap_ev": 4.546, "bulk_modulus_gpa": 79.635, "shear_modulus_gpa": 30.284, "electronic_dielectric_constant": 4.131, "hse06_gap_between_levels_at_gamma_ev": 4.557, "failures": [], "structure_from_the_learned_potential": {"cubic_cell_side_angstrom": 11.449, "positions_angstrom": {"Bi": [[3.57, 5.683, 10.854], [2.94, 0.653, 4.638], [8.657, 5.84, 0.492], [9.107, 1.786, 10.633], [8.373, 8.962, 6.706]], "Hf": [[6.05, 4.095, 4.941], [2.889, 1.726, 10.975], [2.916, 6.025, 3.586], [0.456, 7.657, 0.796], [0.11, 1.156, 2.022], [8.018, 2.442, 2.764], [0.91, 2.555, 8.298], [1.928, 5.675, 7.457], [10.425, 6.733, 4.19], [6.579, 0.616, 5.246], [9.304, 2.646, 6.428], [9.726, 5.796, 7.824], [9.67, 8.353, 9.917], [6.526, 7.77, 9.306], [4.806, 9.847, 6.66], [4.74, 6.637, 6.464], [2.163, 8.272, 9.186], [0.832, 9.438, 3.292], [0.4, 10.726, 10.789], [4.327, 2.521, 7.498], [4.208, 9.058, 3.475], [2.382, 11.339, 8.126]], "Nb": [[0.231, 4.771, 10.414], [6.779, 7.249, 3.455], [4.342, 3.41, 2.259], [6.841, 4.553, 8.786], [4.167, 9.919, 11.271], [11.272, 3.83, 3.626], [0.274, 9.298, 6.75]], "O": [[5.533, 9.23, 10.241], [6.719, 10.425, 6.42], [4.172, 4.331, 4.071], [5.386, 2.241, 5.659], [4.099, 3.078, 0.387], [5.343, 4.629, 6.839], [4.459, 9.408, 1.529], [2.614, 10.411, 3.433], [11.216, 7.769, 2.655], [5.799, 8.124, 7.398], [7.995, 9.092, 8.784], [0.411, 8.381, 10.339], [10.34, 5.866, 5.977], [10.482, 2.128, 7.927], [8.145, 1.135, 6.309], [6.202, 3.551, 2.744], [10.04, 2.385, 2.752], [5.861, 2.919, 8.691], [7.927, 3.365, 4.722], [10.944, 3.086, 5.269], [1.612, 0.774, 0.711], [0.83, 9.966, 8.538], [2.711, 3.783, 7.596], [1.692, 10.374, 6.155], [3.475, 9.532, 8.149], [10.513, 0.692, 0.376], [3.192, 7.784, 10.978], [8.583, 7.442, 4.091], [10.017, 10.232, 10.236], [9.917, 5.063, 3.061], [7.801, 4.264, 10.263], [9.991, 7.621, 0.45], [1.113, 2.799, 2.722], [1.072, 0.885, 9.559], [10.098, 7.837, 7.923], [0.908, 5.413, 3.916], [0.161, 4.611, 8.167], [2.928, 6.011, 5.689], [2.45, 10.166, 10.352], [1.185, 7.617, 7.444], [7.065, 6.5, 1.796], [4.769, 10.881, 4.697], [3.571, 6.711, 8.122], [1.743, 1.417, 6.951], [2.366, 7.925, 3.068], [6.365, 6.125, 5.058], [7.726, 6.323, 8.135], [4.173, 0.378, 7.007], [4.133, 8.397, 5.476], [8.448, 4.056, 7.562], [6.328, 9.01, 3.527], [0.046, 11.266, 3.421], [0.025, 8.439, 5.003], [1.755, 6.044, 9.585], [3.81, 1.806, 2.89], [3.267, 5.063, 1.816], [7.353, 0.775, 3.466], [7.987, 2.261, 0.827], [0.727, 9.676, 1.194], [5.639, 5.865, 9.641], [4.34, 0.292, 11.345], [4.73, 7.016, 3.313], [3.453, 1.527, 9.063], [10.238, 5.995, 9.849], [0.704, 5.63, 0.551], [1.641, 3.395, 10.214], [10.121, 10.231, 6.656], [10.465, 3.446, 10.913], [7.922, 7.358, 10.668]]}}, "structure_relaxed_by_dft": {"cubic_cell_side_angstrom": 11.402, "positions_angstrom": {"Bi": [[3.358, 5.471, 10.778], [2.883, 0.649, 4.675], [8.732, 5.853, 0.595], [9.015, 1.707, 10.504], [8.269, 8.961, 6.731]], "Hf": [[6.034, 4.061, 4.866], [2.898, 1.741, 10.888], [2.949, 6.034, 3.495], [0.672, 7.643, 0.777], [0.161, 1.169, 1.964], [7.981, 2.364, 2.726], [0.944, 2.578, 8.286], [1.626, 5.707, 7.268], [10.583, 6.729, 4.252], [6.526, 0.599, 5.229], [9.331, 2.567, 6.384], [9.725, 5.792, 7.765], [9.6, 8.311, 9.927], [6.486, 7.609, 9.28], [4.75, 9.782, 6.659], [4.599, 6.566, 6.502], [2.147, 8.206, 9.189], [0.829, 9.439, 3.259], [0.371, 10.677, 10.729], [4.243, 2.616, 7.358], [4.257, 9.024, 3.479], [2.378, 11.345, 8.06]], "Nb": [[0.15, 4.756, 10.35], [6.877, 7.24, 3.642], [4.334, 3.375, 2.217], [6.852, 4.447, 8.696], [4.161, 9.964, 11.248], [11.238, 3.819, 3.545], [0.238, 9.358, 6.78]], "O": [[5.247, 8.869, 10.237], [6.64, 10.432, 6.515], [4.148, 4.324, 3.981], [5.319, 2.231, 5.548], [4.11, 3.102, 0.327], [5.203, 4.55, 6.755], [4.533, 9.568, 1.574], [2.619, 10.307, 3.496], [11.245, 7.694, 2.649], [5.726, 8.054, 7.39], [7.891, 9.018, 8.826], [0.359, 8.379, 10.287], [10.968, 5.945, 6.135], [10.473, 2.025, 7.893], [8.103, 1.112, 6.279], [6.2, 3.51, 2.703], [10.021, 2.406, 2.671], [5.861, 2.831, 8.506], [7.904, 3.312, 4.665], [10.935, 3.102, 5.217], [1.693, 0.745, 0.706], [0.827, 10.009, 8.558], [2.576, 3.884, 7.517], [1.688, 10.436, 6.173], [3.447, 9.556, 8.181], [10.515, 0.712, 0.325], [2.716, 7.532, 11.184], [8.666, 7.304, 4.423], [9.916, 10.211, 10.203], [9.888, 5.105, 3.119], [7.848, 4.06, 10.112], [10.037, 7.558, 0.465], [1.147, 2.832, 2.603], [1.139, 0.912, 9.557], [10.046, 7.845, 7.895], [0.96, 5.387, 3.802], [0.029, 4.497, 8.17], [2.834, 6.016, 5.607], [2.429, 10.023, 10.451], [1.196, 7.738, 7.412], [7.256, 6.567, 1.987], [4.751, 10.814, 4.7], [3.417, 6.705, 8.107], [1.755, 1.497, 6.871], [2.388, 7.903, 2.898], [6.319, 6.067, 5.124], [7.712, 6.275, 8.079], [4.124, 0.404, 6.93], [4.061, 8.344, 5.47], [8.496, 4.077, 7.384], [6.396, 8.997, 3.738], [0.134, 11.306, 3.444], [0.051, 8.535, 4.99], [1.537, 6.027, 9.427], [3.814, 1.771, 2.819], [3.254, 5.064, 1.709], [7.337, 0.7, 3.457], [7.927, 2.146, 0.8], [0.648, 9.68, 1.197], [5.623, 5.707, 9.537], [4.45, 0.353, 11.067], [4.792, 7.008, 3.306], [3.375, 1.672, 8.943], [10.099, 5.971, 9.765], [0.601, 5.569, 0.553], [1.71, 3.472, 10.226], [10.021, 10.246, 6.683], [10.431, 3.346, 10.767], [7.852, 7.298, 10.708]]}}, "run_times": ["melt and quench on the learned potential PET-MAD-S 1.6 (with VASP's single points, to correct its pressure), 6 runs (97 to 103 atoms): 9,303 to 10,009 s each on 4 vCPUs (AMD EPYC).", "r²SCAN+rVV10 relaxation in VASP, 6 runs (97 to 103 atoms): 473 to 1,132 s each on 16 vCPUs (AMD EPYC, Intel Xeon).", "r²SCAN response to a field in VASP, 4 runs (97 to 103 atoms): 2,060 to 2,469 s each on 16 vCPUs (AMD EPYC, Intel Xeon).", "r²SCAN response to a field in VASP (again, by damped steps, as the Born charges had missed their sum rule), 3 runs (97 to 103 atoms): 3,514 to 6,126 s each on 16 vCPUs (AMD EPYC).", "r²SCAN+rVV10 force constants in VASP, 4 runs (97 to 103 atoms): 522 to 1,095 s each on 16 vCPUs (AMD EPYC, Intel Xeon).", "r²SCAN+rVV10 elastic constants in VASP, 6 runs (97 to 103 atoms): 958 to 2,336 s each on 16 vCPUs (AMD EPYC, Intel Xeon).", "HSE06 levels in VASP, 4 runs (97 to 103 atoms): 297 to 421 s each on 16 vCPUs (AMD EPYC).", "r²SCAN optical spectrum in VASP, 4 runs (97 to 103 atoms): 865 to 1,770 s each on 16 vCPUs (AMD EPYC, Intel Xeon)."]}